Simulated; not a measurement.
{"material": "amorphous Zr₀.₇Y₀.₃O₁.₈₅ on Si", "family": "amorphous insulators on silicon, germanium and other cubic channels", "design": {"channel": "Si", "host": "Zr", "guest": "Y", "share": 0.3, "nitrogen": 0}, "what": "band alignment of amorphous Zr₀.₇Y₀.₃O₁.₈₅ and Si(001), as the mean of 10 stacks", "method": "A stack is periodic, with two abrupt interfaces on Si(001), and has no native oxide, interlayer, hydrogen or fixed charge. The insulator has just enough extra anions to take the electrons of the faces' cut bonds. The insulator was melted and quenched between the faces by the learned potential PET-MAD, with every mass set to 25 u, under restraints that keep the channel whole, its back bonds free of anions, the anions apart and the film unpolarised. Then r²SCAN relaxed it for up to about eight steps at one k-point, with the channel's inner planes held, and lined up the two sides by the potentials at their atoms. The insulator's edges are medians over 6 cells of the glass alone, which PET-MAD quenched and r²SCAN relaxed. They are from PBE0 with 1/ε∞ of exact exchange, in one snapshot of PET-MAD's zero-point and 300 K vibrations. The channel's edges are HSE06's at r²SCAN's lattice, with the valence edge raised as spin–orbit coupling raises r²SCAN's. The code is our DFT code, but for the channel's lattice and spin–orbit shift and the glass's ε∞, which are VASP's. The optical permittivity is from r²SCAN in VASP.", "check_against_measurements": {"summary": "This method failed its check, against internal photoemission from one group on 12 channels and photoemission from seven groups on silicon. Between channels, a change in the insulator's conduction edge over the channel's valence edge was 0.68 eV off (root mean square), where 0.5 was allowed and predicting no change gives 0.70. A change of insulator was 0.69 eV off for electrons, against 0.64, and 0.87 for holes, against 0.92. Without silica, both were about twice as far off as predicting no change. Against internal photoemission, the conduction edges of insulators other than silica lay 0.5 eV too low on silicon, on average, and 0.5 eV too high on germanium. Barriers for holes were 0.7 eV too high on average, and Al₂O₃'s and HfO₂'s on silicon 0.9 to 2.3 eV too high. Nine of the alloy channels weren't compared, SiGe among them. The channel's gap, which the barrier for electrons subtracts, is unchecked, as are the density, the permittivity and the bonds.", "properties": {}}, "caveats": ["The potential feels no long-range field, and it sets where the ions near the interface end up, and so the interface's dipole. Melting eight pairs again in r²SCAN moved their mean barriers by up to 0.7 eV, and the standard errors leave that out.", "A stack has a gap if r²SCAN gives it over 0.3 eV at its one k-point. The others are averaged in, and the mean is unsound if they are the majority.", "By our own rule, a cell is partly crystallised if its cations' strongest Bragg peak is over half a perfect crystal's. Glassy ones have 0.15 to 0.4 of it, and some lie between.", "The hybrid's gaps of these glasses can miss those of real films by about 2 eV either way. Silica's is 9.9 eV against a measured 8.9 (Afanas'ev and Stesmans, 2000)."], "why_null": "On silicon, melts by this potential put the conduction edges of Al₂O₃, AlN and ZrO₂ 0.9 to 1.7 eV below those from internal photoemission, so such melts' barriers are left null where the cations are mostly Al or mostly Zr.", "against_photoemission": "This very pair wasn't compared. In the check's ZrO₂ on Si, the insulator's conduction edge over the channel's valence edge is 0.57 eV below the median of 3 series of measurements (whose values span 1.0 eV), and the barrier for holes is 0.30 eV above the median of 3 series of measurements (whose values span 0.6 eV). This design may miss by another amount.", "percent_of_stacks_with_a_gap": 90.0, "channel_gap_ev": 1.117, "values": {"electron_barrier_ev": null, "hole_barrier_ev": null, "insulator_gap_ev": 5.778, "density_g_cm3": 5.162, "optical_permittivity": 4.233}, "standard_errors_of_sampling": {"electron_barrier_ev": null, "hole_barrier_ev": null, "insulator_gap_ev": 0.125, "density_g_cm3": 0.039, "optical_permittivity": 0.047}, "standard_deviation_between_stacks_ev": 0.421, "with_the_glass_edges_from": {"r2scan": {"electron_barrier_ev": null, "hole_barrier_ev": null}, "hse06": {"electron_barrier_ev": null, "hole_barrier_ev": null}, "dielectric_dependent_pbe0_at_rest": {"electron_barrier_ev": null, "hole_barrier_ev": null}}, "partly_crystallised_but_counted_with_the_rest": {"stacks": "1 of 10", "cells_of_the_glass": "2 of 6"}, "definitions": "The barrier for holes is the channel's valence edge less the insulator's, and that for electrons is the insulator's conduction edge less the channel's. By our own rule, the glass's valence edge passes over one filled level for every 20 anions, which in oxides usually puts it 0.2 to 0.7 eV under the highest, and with nitrogen can put it further. Its conduction edge passes over up to as many empty levels that are spread over fewer than ten atoms.", "run_times": ["r²SCAN and HSE06 on the channel's crystal in our DFT code (8 atoms): 26 s on 16 vCPUs (Intel Xeon).", "melt, quench and vibrations of the glass with PET-MAD, 6 runs (97 atoms): 1,928 to 1,986 s each on 4 vCPUs (AMD EPYC).", "r²SCAN relaxation of the glass in our DFT code, 6 runs (97 atoms): 87 to 364 s each on 16 vCPUs (AMD EPYC, Intel Xeon).", "levels of the glass in our DFT code, once with HSE06 and twice with dielectric-dependent PBE0, 6 runs (97 atoms): 186 to 723 s each on 16 vCPUs (AMD EPYC, Intel Xeon).", "melt and quench of the insulator on the channel with PET-MAD, 10 runs (218 atoms): 582 to 1,185 s each on 16 vCPUs (AMD EPYC, Intel Xeon).", "r²SCAN relaxation of the stack in our DFT code, 10 runs (218 atoms): 94 to 195 s each on 16 vCPUs (AMD EPYC, Intel Xeon)."]}